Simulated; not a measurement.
{"formula": "Ga5As3S3", "space_group": "Pmm2", "property": "Seebeck coefficient against doping and temperature", "of": {"carriers": "holes"}, "method": {"name": "Boltzmann equation at a constant relaxation time, on HSE06's bands with spin–orbit coupling, as our own script fitted them to its levels and r²SCAN's", "program": "The DFT code and BoltzTraP2 26.3.1", "known_error": "In our only tests with gaps over 1 eV in r²SCAN, on three oxides and TiCoSb, whose gaps reach 2.2 eV, it fell short of all 14 measured coefficients, typically by a third. Our checks add no k-points between the lines that a note describes, so a value can occasionally be off by several times what they show, above all where many bands cross near an edge, as in a supercell."}, "notes": ["Each mass is that of one parabolic band with as many holes and the same conductivity or Seebeck coefficient.", "While one sign of carrier conducts, the coefficient depends on how the relaxation time changes with energy, and not on its length. The second set of values has scattering in proportion to the density of states, which in doped crystals missed measurements by more, nearly always falling short, and sometimes had the wrong sign.", "The highest power factor is sought among the dopings of 10¹⁷ to 10²¹ per cm³ that give the coefficient the carriers' own sign, and leave the Fermi level within 0.5 eV of the gap.", "Doping only moves the Fermi level in the static crystal's bands, which is crude at 10²¹ per cm³. Phonon drag and polarons are left out, and whether the crystal can be so doped or so heated isn't calculated.", "The remaining notes are on the crystal's structure and ground state.", "The gap in r²SCAN is typically 20 to 30% too narrow, by our tests."], "caution": "Some of these results are doubtful; see the notes after them.", "values": {"net_doping_per_cm3": [1e+18, 1e+19, 1e+20, 1e+21], "seebeck_coefficient_microvolt_per_K": {"300 K": [438, 240, 60, null], "600 K": [500, 302, 117, null], "900 K": [542, 344, 153, 43]}, "seebeck_coefficient_with_scattering_by_density_of_states_microvolt_per_K": {"300 K": [432, 232, 45, null], "600 K": [488, 290, 105, null], "900 K": [525, 327, 136, -71]}, "seebeck_coefficient_by_axis_microvolt_per_K": {"a": {"300 K": [438, 240, 59, null], "600 K": [499, 301, 116, null], "900 K": [540, 342, 152, 35]}, "b": {"300 K": [null, null, null, null], "600 K": [null, null, null, null], "900 K": [null, null, null, null]}, "c": {"300 K": [440, 241, 64, null], "600 K": [505, 307, 123, null], "900 K": [546, 349, 157, 49]}}, "conductivity_over_relaxation_time_1e18_per_ohm_m_s": {"300 K": [0.099, 0.99, 8.4, null], "600 K": [0.09, 0.9, 8.1, null], "900 K": [0.083, 0.83, 7.7, 34]}, "conductivity_over_relaxation_time_by_axis_1e18_per_ohm_m_s": {"a": {"300 K": [0.25, 2.5, 21, null], "600 K": [0.23, 2.2, 20, null], "900 K": [0.21, 2.1, 19, 80]}, "b": {"300 K": [null, null, null, null], "600 K": [null, null, null, null], "900 K": [null, null, null, null]}, "c": {"300 K": [0.048, 0.48, 4.2, null], "600 K": [0.045, 0.45, 4.2, null], "900 K": [0.042, 0.42, 4.0, 17]}}, "undoped_seebeck_coefficient_microvolt_per_K": {"900 K": -177}, "undoped_seebeck_coefficient_with_scattering_by_density_of_states_microvolt_per_K": {"900 K": -660}, "undoped_seebeck_coefficient_by_axis_microvolt_per_K": {"a": {"900 K": 155}, "b": {"900 K": -1088}, "c": {"900 K": -468}}, "undoped_conductivity_over_relaxation_time_1e18_per_ohm_m_s": {"900 K": 0.00011}, "undoped_conductivity_over_relaxation_time_by_axis_1e18_per_ohm_m_s": {"a": {"900 K": 0.00021}, "b": {"900 K": 4.9e-05}, "c": {"900 K": 8.6e-05}}, "undoped_carriers_of_each_sign_per_cm3": {"900 K": 560000000000000.0}, "fermi_level_below_the_valence_band_top_eV": {"300 K": [-0.08, -0.01, 0.11, null], "600 K": [-0.2, -0.07, 0.1, null], "900 K": [-0.33, -0.15, 0.07, 0.48]}, "conductivity_mass_in_electron_masses": {"300 K": [0.28, 0.29, 0.34, null], "600 K": [0.31, 0.31, 0.35, null], "900 K": [0.34, 0.34, 0.37, 0.84]}, "seebeck_mass_in_electron_masses": {"300 K": [0.65, 0.62, 0.44, null], "600 K": [0.53, 0.52, 0.47, null], "900 K": [0.48, 0.48, 0.45, 0.48]}, "highest_power_factor_over_relaxation_time_1e10_W_per_m_K2_s": {"300 K": 6.4, "600 K": 12, "900 K": 18}, "doping_at_that_power_factor_per_cm3": {"300 K": 2e+19, "600 K": 5e+19, "900 K": 9e+19}, "seebeck_coefficient_at_that_power_factor_microvolt_per_K": {"300 K": 174, "600 K": 168, "900 K": 165}, "gap_of_these_bands_eV": 1.7}, "structure": {"cell": {"a": 3.884, "b": 11.606, "c": 5.577}, "sites": [["Ga", "1a", 0, 0, 0], ["Ga", "2g", 0, 0.3454, 0.0274], ["Ga", "2h", 0.5, 0.1748, 0.5042], ["As", "1c", 0.5, 0, 0.2597], ["As", "2g", 0, 0.1767, 0.7627], ["S", "1b", 0, 0.5, 0.7964], ["S", "2h", 0.5, 0.3401, 0.2738]], "relaxed_in": "r²SCAN", "starting_structure": "a calculated one, made by putting other elements into a structure from the Materials Project or the Crystallography Open Database and relaxing it with the learned potential PET-OMat"}, "ground_state": {"method": "r²SCAN", "program": "dft", "energy_above_hull_meV_per_atom": 20, "magnetic_order": "none"}, "notes_on_the_results": {"notes": ["The bands are r²SCAN's, corrected by a fit to HSE06's own levels at 38 k-points. Near the edges the fit misses a point that is left out of it by about 6 meV, on average.", "The bands have a gap of 1.70 eV, against a gap of 1.29 eV in r²SCAN with spin–orbit coupling.", "Within 0.3 eV of their top, the valence bands have maxima at Γ (one valley).", "The sums count the calculated bands' states within 1.2 eV of the band edges, with BoltzTraP2's limit on the Fermi function's argument (fd._FD_XMAX) set to 60. For the second set, our script finds the mean squared velocity at each energy in bins of 0.005 meV, on up to eight randomly shifted k-meshes.", "BoltzTraP2 interpolated the bands from 720 k-points that symmetry leaves distinct, and misses further points near the edges by about 2 meV. The crystal's lattice planes lie up to 11.6 Å apart, so each k-point near a band edge was put on a line of 16 across the zone, at right angles to those planes. As a check, the sums were repeated with lines of half as many, and with a Fourier series that is smoother from one line to the next, each time with other random shifts. That changes the given tables of Seebeck coefficients and conductivities by 2% or less, with a coefficient's size taken as at least 86 μV/K and at most 500. Any that it changes by over 5%, or doesn't give, is null, as is an axis's coefficient wherever its conductivity is. So is any mass or power factor that rests on one, or itself changes by over 10%, or whose best doping isn't settled. The values along an axis are null wherever it conducts under 2% as well as the best, since the fit's errors of a few meV can exceed the bands' own dispersion along it.", "The undoped values hang on the gap, and the coefficient above all on the assumption that electrons and holes have the same relaxation time. At 900 K they hold only for a perfect crystal, since a real one's defects can outnumber so few carriers. At 300 and 600 K so few carriers cross the gap that they aren't given.", "A Seebeck coefficient is also null where the Fermi level would lie over 0.5 eV beyond the gap, which wasn't calculated.", "The values without an axis are for grains of all orientations side by side. It can conduct under 5% as well along b as it does at best, so the coefficient there is of little use."]}, "run_times": {"this_property": ["r²SCAN+SOC single point with band energies, 8 runs (11 atoms, 32 k-points): from 12 s (bands at 8 k-points) to 62 s (bands at 85 k-points) on 16 vCPUs, summing to 4.5 min.", "Gaussian-process model of a hybrid's correction to the bands, 3 runs: 2 to 3 s each on 4 vCPUs (AMD EPYC), summing to 7 s.", "HSE06+SOC single point with band energies, 2 runs (11 atoms, 18 k-points, light settings): 1.7 min (bands at 12 k-points) and 2.9 min (bands at 18 k-points) on 16 vCPUs (AMD EPYC).", "r²SCAN+SOC single point with band energies, 4 runs (11 atoms, 32 k-points, bands at 88 k-points): 92 s to 1.9 min each on 16 vCPUs (Intel Xeon), summing to 6.8 min.", "BoltzTraP2, band interpolation and Boltzmann transport, 3 runs (11 atoms, 16 bands): from 30 s to 40 s (both of those: 720 irreducible k-points) on 4 vCPUs (AMD EPYC), summing to 1.8 min.", "BoltzTraP2, band interpolation and search for valleys (11 atoms, 16 bands, 374 irreducible k-points): 10 s on 4 vCPUs (AMD EPYC).", "Together these used 4.4 vCPU-hours."]}}